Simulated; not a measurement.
{"formula": "FeI3Br4", "space_group": "Imm2", "property": "magnetic ground state among collinear orders", "method": {"name": "r²SCAN+U+rVV10 (U = 2.5 eV on Fe)", "program": "dft", "known_error": "On oxides and halides with a U in our tests, it told rightly whether a magnet has a net moment or is an antiferromagnet in 158 of 184, missed measured ordered moments by 0.3 μB on average, and gave an order to 10 of 11 that really have none. Its competing phases and elements may have used any of our builds. Put on one zero, their energies agreed within 0.13 meV per atom in nine of ten, but about one magnetic run in fifty ended in another state."}, "notes": ["The moments are spins alone, and a site's is that within a sphere whose radius is about 0.4 of its atom's shortest bond.", "A label such as I1 counts that element's sites, in the structure's order.", "The values with spin–orbit coupling rest on a further run, with no atom moved and the spins started along c. All the others leave it out.", "In our tests on five chlorides and bromides, the gap in r²SCAN with a U was up to 1.5 eV too narrow.", "With spin–orbit coupling a gap in r²SCAN+U+rVV10 is usually too narrow, so it needn't be nearer the real one than the gap without."], "caution": "Some of these results are doubtful; see the notes after them.", "values": {"magnetic_order": "antiferromagnetic", "kind_of_order_is_decided_in_this_method": true, "net_moment_μB_per_formula_unit": 0.0, "site_moments_μB": {"Fe": [3.83, -3.83], "I1": [0.05, -0.05], "Br1": [0.15, -0.15], "Br2": [0.09, -0.09]}, "with_spin_orbit": {"sizes_of_spin_moments_μB": {"Fe": 3.83}}, "without_it_on_the_same_k_points": {"sizes_of_spin_moments_μB": {"Fe": 3.83}}, "list_of_orders": [{"order": "the ground state's order (spins opposed in none of the Fe–Fe pairs at 6.45 Å and all at 7.79 Å)", "energy_meV_per_magnetic_atom": -6.7}, {"order": "spins opposed in none of the Fe–Fe pairs at 6.45 Å and half at 7.79 Å", "energy_meV_per_magnetic_atom": -5.3}, {"order": "spins opposed in all of the Fe–Fe pairs at 6.45 Å and half at 7.79 Å", "energy_meV_per_magnetic_atom": -5.1}, {"order": "parallel spins", "energy_meV_per_magnetic_atom": 0}]}, "structure": {"cell": {"a": 9.115, "b": 10.868, "c": 6.445}, "sites": [["Fe", "2a", 0, 0, 0], ["I", "2b", 0, 0.5, 0.1053], ["I", "4d", 0, 0.3126, 0.3946], ["Br", "4c", 0.2059, 0, 0.2099], ["Br", "4d", 0, 0.1854, 0.7984]], "relaxed_in": "r²SCAN+U+rVV10 (U = 2.5 eV on Fe)", "starting_structure": "a calculated one from the Alexandria database"}, "ground_state": {"method": "r²SCAN+U+rVV10", "program": "dft", "energy_above_hull_meV_per_atom": 132}, "notes_on_the_results": {"notes": ["By their coarse meshes of k-points, the list's energies can be several meV off.", "Spins are parallel out to 6.45 Å, and opposed in all of the Fe–Fe pairs at 7.79 Å and in none at 9.12 Å. The spins form alternating (010) layers, 5.4 Å apart. With its spins parallel, the net moment is 5.00 μB per formula unit, which counts the spin outside the spheres too.", "This is the lowest state found from nine collinear starts. The list's distances and energies, per Fe, are from rougher runs with fewer k-points, on the structure relaxed from parallel spins. With the full k-points, and relaxed only where that promised a gain, this state lies 5.2 meV per Fe below parallel spins. Relaxing this order promised next to no gain, so its structure is the one to which the parallel start relaxed. The list leaves out the state without moments, which lies at +3477."]}}